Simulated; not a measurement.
{"formula": "Fe4OF7", "space_group": "Cm", "property": "magnetic ground state among collinear orders", "method": {"name": "r²SCAN+U (U = 2.5 eV on Fe)", "program": "dft", "known_error": "On oxides and halides with a U in our tests, it told rightly whether a magnet has a net moment or is an antiferromagnet in 158 of 184, missed measured ordered moments by 0.3 μB on average, and gave an order to 10 of 11 that really have none. Its competing phases and elements may have used any of our builds. Put on one zero, their energies agreed within 0.13 meV per atom in nine of ten, but about one magnetic run in fifty ended in another state."}, "notes": ["The moments are spins alone, and a site's is that within a sphere whose radius is about 0.4 of its atom's shortest bond.", "A label such as Fe1 counts that element's sites, in the structure's order.", "In our tests on five chlorides and bromides, the gap in r²SCAN with a U was up to 1.5 eV too narrow. We have tested no fluoride, whose gap may be several eV too narrow."], "caution": "Some of these results are doubtful; see the notes after them.", "values": {"magnetic_order": "ferrimagnetic", "kind_of_order_is_decided_in_this_method": true, "net_moment_μB_per_formula_unit": 1.0, "magnetisation_T": 0.081, "site_moments_μB": {"Fe1": 3.85, "Fe2": 3.4, "Fe3": 3.44, "Fe4": 3.86, "Fe5": -3.37, "Fe6": -3.35, "O1": 0.13, "O2": 0.13, "F7": 0.07, "F8": 0.07, "F9": 0.07, "F10": 0.07}, "list_of_orders": [{"order": "the ground state's order (spins opposed in none of the Fe6–Fe6 pairs at 3.07 Å, none of the Fe2–Fe4 pairs at 3.20 Å, none of the Fe1–Fe3 pairs at 3.21 Å, all of the Fe1–Fe5 pairs at 3.44 Å, all of the Fe2–Fe5 pairs at 3.72 Å, all of the Fe4–Fe5 pairs at 3.77 Å and all of the Fe1–Fe6 pairs at 3.80 Å)", "energy_meV_per_magnetic_atom": -79}, {"order": "spins opposed in none of the Fe6–Fe6 pairs at 3.07 Å, none of the Fe2–Fe4 pairs at 3.20 Å, all of the Fe1–Fe3 pairs at 3.21 Å, all of the Fe1–Fe5 pairs at 3.44 Å, all of the Fe2–Fe5 pairs at 3.72 Å, all of the Fe4–Fe5 pairs at 3.77 Å and all of the Fe1–Fe6 pairs at 3.80 Å", "energy_meV_per_magnetic_atom": -75}, {"order": "spins opposed in none of the Fe6–Fe6 pairs at 3.07 Å, all of the Fe2–Fe4 pairs at 3.20 Å, none of the Fe1–Fe3 pairs at 3.21 Å, all of the Fe1–Fe5 pairs at 3.44 Å, none of the Fe2–Fe5 pairs at 3.72 Å, all of the Fe4–Fe5 pairs at 3.77 Å and all of the Fe1–Fe6 pairs at 3.80 Å", "energy_meV_per_magnetic_atom": -75}, {"order": "spins opposed in all of the Fe6–Fe6 pairs at 3.07 Å, none of the Fe2–Fe4 pairs at 3.20 Å, none of the Fe1–Fe3 pairs at 3.21 Å, all of the Fe1–Fe5 pairs at 3.44 Å, all of the Fe2–Fe5 pairs at 3.72 Å, all of the Fe4–Fe5 pairs at 3.77 Å and half of the Fe1–Fe6 pairs at 3.80 Å", "energy_meV_per_magnetic_atom": -61}, {"order": "parallel spins", "energy_meV_per_magnetic_atom": 0}]}, "structure": {"cell": {"a": 9.497, "b": 6.361, "c": 10.515, "beta": 114.6}, "sites": [["Fe", "2a", 0, 0, 0], ["Fe", "2a", 0.2376, 0, 0.5123], ["Fe", "2a", 0.4843, 0, 0.0168], ["Fe", "2a", 0.7475, 0, 0.4999], ["Fe", "4b", 0.1122, 0.2429, 0.7695], ["Fe", "4b", 0.3621, 0.2621, 0.2681], ["O", "2a", 0.0723, 0, 0.8645], ["O", "2a", 0.8169, 0, 0.3616], ["F", "2a", 0.1704, 0, 0.6627], ["F", "2a", 0.3087, 0, 0.3628], ["F", "2a", 0.4109, 0, 0.1703], ["F", "2a", 0.5533, 0, 0.8633], ["F", "2a", 0.6591, 0, 0.6654], ["F", "2a", 0.9252, 0, 0.1574], ["F", "4b", 0.095, 0.2694, 0.4203], ["F", "4b", 0.1333, 0.24, 0.1085], ["F", "4b", 0.3461, 0.2678, 0.9208], ["F", "4b", 0.3805, 0.2655, 0.6093]], "relaxed_in": "r²SCAN+U (U = 2.5 eV on Fe)", "starting_structure": "a calculated one from the Alexandria database"}, "ground_state": {"method": "r²SCAN+U", "program": "dft", "energy_above_hull_meV_per_atom": 32}, "notes_on_the_results": {"notes": ["By their coarse meshes of k-points, the list's energies can be several meV off.", "Spins are parallel out to 3.33 Å, and opposed in all of the Fe1–Fe5 pairs at 3.40 Å and in all of the Fe4–Fe6 pairs at 3.41 Å.", "This is the lowest state found from 56 collinear starts. The list's distances and energies, per Fe, are from rougher runs with fewer k-points, on the structure relaxed from parallel spins. With the two compared states relaxed and with the full k-points, this state lies 83 meV per Fe below parallel spins. The list leaves out further states, from −74 up.", "The electrons with a U may settle in several states, and this is the lowest that a search found in this cell."]}}